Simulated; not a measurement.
{"formula": "ScSe2", "space_group": "C2/m", "property": "point defect", "of": {"defect": "N on Se's site", "site": ["Se", "4i", 0.1872, 0, 0.7228]}, "method": {"name": "HSE06 supercell at one k-point, with the atoms held where r²SCAN left them after a search in PBEsol, and corrected for its size", "program": "VASP 6.6.1, with our DFT code for the band gap and the permittivities, our DFT code for the step to the valence-band top, and pydefect 0.10.1 for the correction", "known_error": "Only two deep acceptors' levels were checked, which were 0.06 and 0.13 eV deeper than measured. Any check of this hybrid's levels against measurement, here or in the notes, used r²SCAN's step from the supercell's highest filled level to the valence-band top. None was repeated with the hybrid's own step, which is used here. That step is calculated in our DFT code, and is taken to be the same in VASP."}, "notes": ["Only the nearest neighbours are listed, so longer bonds may be left out."], "caution": "Some of these results are doubtful; see the notes after them.", "values": {"host_band_gap_eV": 0.9, "stable_charges": [0, -1], "further_charges_may_be_stable": true, "transition_levels": [{"charges": "0/-1", "above_valence_band_eV": null, "below_conduction_band_eV": null}]}, "structure": {"cell": {"a": 14.258, "b": 3.891, "c": 5.368, "beta": 99.61}, "sites": [["Sc", "4i", 0.1761, 0, 0.2168], ["Se", "4i", 0.1872, 0, 0.7228], ["Se", "4i", 0.459, 0, 0.7884]], "relaxed_in": "r²SCAN", "starting_structure": "a calculated one from the Alexandria database"}, "ground_state": {"method": "r²SCAN", "program": "our DFT code", "energy_above_hull_meV_per_atom": 58, "magnetic_order": "none"}, "notes_on_the_results": {"notes": ["Charges from +1 to −1 were calculated, in a supercell of 48 atoms whose images lie 9.5 Å apart. There, at one mean-value k-point, away from Γ, VASP relaxed ten defect structures with PBEsol, and then, with r²SCAN, the best at each charge that the defect held. A relaxation stops, often at its first step in the second functional, once it is predicted to gain under 4 meV more in the first or 8 meV in the second, and that gain is counted. One that runs out of steps may have up to 50 meV left. The size correction (after Kumagai and Oba) uses a static permittivity of 12 to 24 by axis. Of two sites it is on the one that is lowest at a charge of −1, by 0.24 eV in PBEsol. Its other charges were started only there, and on another site its levels may differ.", "VASP then ran HSE06 on two of the defect's structures and on the perfect cell, with the atoms held. Those are the states that were stable in r²SCAN or might become so, and the hybrid hasn't tested any other charge. The valence-band top is the perfect cell's highest level, moved by HSE06's own step from its k-point to the true top, and the gap of 0.9 eV is HSE06's by our DFT code. The step from the perfect cell's highest filled level to the valence-band top is 0.42 eV, by two HSE06 runs in our DFT code on r²SCAN's structures: the perfect supercell at its one k-point, and the crystal's own cell on a k-mesh. Having only one k-point shifts that level, usually downwards through the exact exchange, and counting the step from it cancels that error.", "As the Fermi level rises through the gap, the defect's charge goes from 0 to −1. (0/−1) isn't settled: at a charge of 0, the search for a trapped hole found only one that has at most a quarter of its orbital on any one atom, and whose depth this method can't give. It isn't known whether the defect can turn positive.", "Counting from the valence-band top, the study from r²SCAN's energies, in the same gap, has (0/−1) not settled.", "At a charge of −1, it has 4 Sc at 2.13 to 2.17 Å, where Se had 4 Sc at 2.68 to 2.73 Å, and lies 0.5 Å off the site, and 2 Sc atoms have moved 0.6 to 0.7 Å towards the defect's site.", "These further numbers aren't settled. By HSE06's own states, at 0 and −1, (0/−1) lies 0.00 eV inside the valence band. The energy of a hole in a wide orbital depends on the cell. At its one k-point, the perfect crystal's highest filled level lies 0.42 eV below the valence-band top, and the hole gains up to 0.11 eV by exchange with itself.", "The remaining notes are on the crystal's structure and ground state.", "In r²SCAN, a gap as narrow as this crystal's is often half the real one, or less."]}, "run_times": {"this_property": ["Our DFT code, r²SCAN single point (6 atoms, 72 k-points): 6 s on 4 vCPUs (AMD EPYC).", "Our DFT code, HSE06 single point with band energies (6 atoms, 135 k-points, bands at 6 k-points): 2.0 min on 16 vCPUs (AMD EPYC).", "Our DFT code, r²SCAN single point with band energies (6 atoms, 144 k-points, bands at 4 k-points): 7 s on 4 vCPUs (AMD EPYC).", "Our DFT code, r²SCAN DFPT Γ-point phonons, permittivity and Born charges with their ground state (6 atoms, 162 k-points, further k-points of its own for the field's response): 33 s on 16 vCPUs (AMD EPYC).", "pydefect, finite-size charge corrections, 23 runs: 2 to 4 s each on 4 vCPUs (AMD EPYC), summing to 62 s.", "Our DFT code, HSE06 single point of the perfect supercell for the step to the valence-band top (48 atoms, 1 k-point): 36 s on 16 vCPUs (Intel Xeon).", "Our DFT code, HSE06 single point with band edges for the step to the valence-band top (6 atoms, 140 k-points): 7 s on 16 vCPUs (Intel Xeon).", "Its runs, timed or not, include those on the perfect crystal, and the semilocal search for the defect's structures."]}}